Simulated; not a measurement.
{"formula": "Cd2TeSe", "space_group": "I-42d", "property": "Seebeck coefficient against doping and temperature", "of": {"carriers": "electrons"}, "method": {"name": "Boltzmann equation at a constant relaxation time, on HSE06's bands with spin–orbit coupling, as our own script fitted them to its levels and r²SCAN's", "program": "The DFT code and BoltzTraP2 26.3.1", "known_error": "In our tests on 16 doped crystals with gaps under 1 eV in r²SCAN, it missed 66 measured coefficients by 20 μV/K in the median, and nine in ten by under 70."}, "notes": ["BoltzTraP2 interpolated the bands from 121 k-points that symmetry leaves distinct, and misses further points near the edges by about 1 meV.", "Each mass is that of one parabolic band with as many electrons and the same conductivity or Seebeck coefficient.", "The values without an axis are for grains of all orientations side by side.", "While one sign of carrier conducts, the coefficient depends on how the relaxation time changes with energy, and not on its length. The second set of values has scattering in proportion to the density of states, which in doped crystals missed measurements by more, nearly always falling short, and sometimes had the wrong sign.", "The highest power factor is sought among the dopings of 10¹⁷ to 10²¹ per cm³ that give the coefficient the carriers' own sign, and leave the Fermi level within 0.5 eV of the gap.", "Doping only moves the Fermi level in the static crystal's bands, which is crude at 10²¹ per cm³. Phonon drag and polarons are left out, and whether the crystal can be so doped or so heated isn't calculated.", "The remaining notes are on the crystal's structure and ground state.", "Without spin–orbit coupling, a narrow gap in r²SCAN+rVV10 of a compound of Sb, Te, Hg or Tl can be too wide as well as too narrow.", "With spin–orbit coupling a gap in r²SCAN+rVV10 is usually too narrow, so it needn't be nearer the real one than the gap without."], "caution": "Some of these results are doubtful; see the notes after them.", "structure": {"cell": {"a": 6.308, "c": 12.609}, "sites": [["Cd", "8d", 0.2721, 0.25, 0.125], ["Te", "4a", 0, 0, 0], ["Se", "4b", 0, 0, 0.5]], "relaxed_in": "r²SCAN+rVV10", "starting_structure": "a calculated one from the Alexandria database"}, "values": {"net_doping_per_cm3": [1e+18, 1e+19, 1e+20, 1e+21], "seebeck_coefficient_microvolt_per_K": {"300 K": [-209, -69, null, null], "600 K": [-298, -128, null, null], "900 K": [-355, -173, null, null]}, "seebeck_coefficient_with_scattering_by_density_of_states_microvolt_per_K": {"300 K": [-160, -37, null, null], "600 K": [-241, -78, null, null], "900 K": [-292, -114, null, null]}, "seebeck_coefficient_by_axis_microvolt_per_K": {"a": {"300 K": [-209, -69, null, null], "600 K": [-298, -128, null, null], "900 K": [-355, -174, null, null]}, "c": {"300 K": [-209, -69, null, null], "600 K": [-298, -127, null, null], "900 K": [-355, -173, null, null]}}, "conductivity_over_relaxation_time_1e18_per_ohm_m_s": {"300 K": [0.25, 2.2, null, null], "600 K": [0.23, 2.1, null, null], "900 K": [0.21, 2.0, null, null]}, "conductivity_over_relaxation_time_by_axis_1e18_per_ohm_m_s": {"a": {"300 K": [0.25, 2.2, null, null], "600 K": [0.23, 2.1, null, null], "900 K": [0.21, 2.0, null, null]}, "c": {"300 K": [0.26, 2.2, null, null], "600 K": [0.23, 2.1, null, null], "900 K": [0.21, 2.0, null, null]}}, "undoped_seebeck_coefficient_microvolt_per_K": {"900 K": -517}, "undoped_seebeck_coefficient_with_scattering_by_density_of_states_microvolt_per_K": {"900 K": -712}, "undoped_seebeck_coefficient_by_axis_microvolt_per_K": {"a": {"900 K": -520}, "c": {"900 K": -510}}, "undoped_conductivity_over_relaxation_time_1e18_per_ohm_m_s": {"900 K": 0.0016}, "undoped_conductivity_over_relaxation_time_by_axis_1e18_per_ohm_m_s": {"a": {"900 K": 0.0016}, "c": {"900 K": 0.0017}}, "undoped_carriers_of_each_sign_per_cm3": {"900 K": 6500000000000000.0}, "fermi_level_above_the_conduction_band_bottom_eV": {"300 K": [0.01, 0.15, null, null], "600 K": [-0.04, 0.13, null, null], "900 K": [-0.12, 0.1, null, null]}, "conductivity_mass_in_electron_masses": {"300 K": [0.11, 0.13, null, null], "600 K": [0.12, 0.13, null, null], "900 K": [0.13, 0.14, null, null]}, "seebeck_mass_in_electron_masses": {"300 K": [0.1, 0.11, null, null], "600 K": [0.11, 0.11, null, null], "900 K": [0.11, 0.12, null, null]}, "highest_power_factor_over_relaxation_time_1e10_W_per_m_K2_s": {"300 K": 1.3, "600 K": 3.5, "900 K": 6.2}, "doping_at_that_power_factor_per_cm3": {"300 K": 3e+18, "600 K": 9e+18, "900 K": 2e+19}, "seebeck_coefficient_at_that_power_factor_microvolt_per_K": {"300 K": -133, "600 K": -135, "900 K": -136}, "gap_of_these_bands_eV": 1.27}, "ground_state": {"method": "r²SCAN+rVV10", "program": "dft", "energy_above_hull_meV_per_atom": 7, "magnetic_order": "none"}, "notes_on_the_results": {"notes": ["The bands are r²SCAN's, corrected by a fit to HSE06's own levels at 35 k-points. Near the edges the fit misses a point that is left out of it by about 2 meV, on average.", "The bands have a gap of 1.27 eV, against a gap of 0.90 eV in r²SCAN with spin–orbit coupling.", "Within 0.3 eV of their bottom, the conduction bands have minima at Γ (one valley).", "The undoped values hang on the gap, and the coefficient above all on the assumption that electrons and holes have the same relaxation time. At 900 K they hold only for a perfect crystal, since a real one's defects can outnumber so few carriers. At 300 and 600 K the gap is too wide for the sums to give them.", "A null Seebeck coefficient at one doping is where the Fermi level would lie over 0.5 eV beyond the gap, which wasn't calculated."]}, "run_times": {"this_property": ["r²SCAN single point, 2 runs (8 atoms): 8 s (36 k-points) and 12 s (147 k-points) on 4 vCPUs (AMD EPYC).", "r²SCAN single point with band energies, 2 runs (8 atoms, 36 k-points): 9 s (bands at 3 k-points) and 13 s (bands at 39 k-points) on 4 vCPUs (AMD EPYC).", "r²SCAN+SOC single point with band energies, 4 runs (8 atoms, 36 k-points): from 17 s (bands at 17 k-points) to 30 s (bands at 47 k-points) on 16 vCPUs, summing to 86 s.", "r²SCAN+SOC single point with band energies (8 atoms, 36 k-points, bands at 5 k-points): 29 s on 4 vCPUs (AMD EPYC).", "Gaussian-process model of a hybrid's correction to the bands, 3 runs: 1 to 2 s each on 4 vCPUs (Intel Xeon), summing to 5 s.", "HSE06+SOC single point with band energies, 2 runs (8 atoms, 16 k-points, light settings): 3.7 min (bands at 12 k-points) and 5.3 min (bands at 18 k-points) on 16 vCPUs.", "BoltzTraP2, band interpolation and Boltzmann transport (8 atoms, 8 bands, 121 irreducible k-points): 11 s on 4 vCPUs (Intel Xeon).", "BoltzTraP2, band interpolation and search for valleys (8 atoms, 8 bands, 121 irreducible k-points): 10 s on 4 vCPUs (Intel Xeon).", "Together these used 2.9 vCPU-hours."]}}